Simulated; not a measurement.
{"formula": "Zr8Ge2C3N3", "space_group": "P-3m1", "property": "relaxed structure and formation energy", "method": {"name": "r²SCAN", "program": "dft", "known_error": "On alloys and other crystals with few anions or none in our tests, it missed measured formation enthalpies by 0.05 eV per atom and volumes by 1.5% on average. Its competing phases and elements may have used any of our builds. Put on one zero, their energies agreed within 0.13 meV per atom in nine of ten, but about one magnetic run in fifty ended in another state."}, "notes": ["A learned potential took the relaxation's first steps, and DFT finished it. No distortion of lower symmetry was looked for, except any that an order of spins or orbitals brings, so the crystal may be unstable against one.", "The hull is built from a list of measured and predicted phases of these elements, in the same method. Most of those were relaxed by a learned potential and then loosely by DFT, which in a few left the potential's cell as it was.", "In our tests the cohesive energies of 22 transition metals missed by 0.4 eV per atom on average, and a compound carries its elements' errors in proportion.", "The states at the Fermi level are averaged over about 0.1 eV.", "A label such as Zr1 counts that element's sites, in the structure's order.", "Our list of phases has no other structure of this formula, so none was compared."], "structure": {"cell": {"a": 3.305, "c": 24.309}, "sites": [["Zr", "2c", 0, 0, 0.1641], ["Zr", "2c", 0, 0, 0.3411], ["Zr", "2d", "1/3", "2/3", 0.0546], ["Zr", "2d", "1/3", "2/3", 0.4447], ["Ge", "2d", "1/3", "2/3", 0.2525], ["C", "1a", 0, 0, 0], ["C", "2d", "1/3", "2/3", 0.8856], ["N", "1b", 0, 0, 0.5], ["N", "2d", "1/3", "2/3", 0.6069]], "relaxed_in": "r²SCAN", "before_relaxation": {"source": "a calculated one from the Open Quantum Materials Database", "space_group": "P-3m1", "cell": {"a": 3.31, "c": 24.416}, "sites": [["Zr", "2c", 0, 0, 0.1632], ["Zr", "2c", 0, 0, 0.3403], ["Zr", "2d", "1/3", "2/3", 0.0544], ["Zr", "2d", "1/3", "2/3", 0.4444], ["Ge", "2d", "1/3", "2/3", 0.2514], ["C", "1a", 0, 0, 0], ["C", "2d", "1/3", "2/3", 0.8864], ["N", "1b", 0, 0, 0.5], ["N", "2d", "1/3", "2/3", 0.6082]]}}, "values": {"formation_energy_eV_per_atom": -1.286, "energy_above_hull_meV_per_atom": 82, "cohesive_energy_eV_per_atom": 6.94, "band_gap_eV": 0.0, "states_at_fermi_level_per_eV_per_atom": 0.31, "unenhanced_sommerfeld_coefficient_mJ_per_K2_per_mol_of_atoms": 0.74, "density_g_per_cm3": 6.88, "volume_Å3_per_atom": 14.37, "magnetic_order": "none", "dimensions_of_bonding": 3, "is_polar": false, "nearest_neighbours_Å": {"Zr–C": 2.26, "Zr–N": 2.28, "Zr–Ge": 2.87}, "neighbours": {"Zr1": "3 C at 2.26 Å, 3 Ge at 2.87 Å and 9 Zr (3 at 3.27 and 6 at 3.31 Å)", "Zr2": "3 N at 2.29 Å, 3 Ge at 2.88 Å and 9 Zr (3 at 3.16 and 6 at 3.31 Å)", "Zr3": "6 C (3 at 2.33 and 3 at 2.40 Å) and 12 Zr (6 at 3.27 and 6 at 3.31 Å) [ZrC₆ octahedron]", "Zr4": "6 N (3 at 2.28 and 3 at 2.33 Å) and 12 Zr (3 at 3.16, 3 at 3.30 and 6 at 3.31 Å) [ZrN₆ octahedron]", "Ge": "6 Zr (3 at 2.87 and 3 at 2.88 Å)", "C1 and C2": "6 Zr at 2.26 to 2.40 Å", "N1": "6 Zr at 2.33 Å", "N2": "6 Zr (3 at 2.28 and 3 at 2.29 Å)"}, "shortest_distances_of_other_pairs_Å": {"Ge–Ge": 3.31}, "lowest_mixture_of_other_formulas": [{"formula": "Zr2CN", "space_group": "I4_1/amd", "share_of_atoms": 0.75, "formation_energy_eV_per_atom": -1.534, "structure_is_from": "our own calculations"}, {"formula": "ZrGe", "space_group": "Pnma", "share_of_atoms": 0.25, "formation_energy_eV_per_atom": -0.875, "structure_is_from": "the Materials Project"}], "energy_above_that_mixture_meV_per_atom": 82}, "notes_on_the_results": {"notes": ["Through its 0 to 6 C and 0 to 6 N, each Zr shares edges with 3 to 12 Zr, and corners with 6 to 9 Zr (Zr–C/N–Zr 92 to 180°). That count leaves out Ge.", "The formation energy is relative to ω-Zr (lower in r²SCAN than its usual form), diamond Ge, graphite and N₂ molecules.", "No lower state came from starting with parallel spins."]}, "run_times": {"relaxation_and_ground_state": ["The learned potential PET-MAD, first guess at the structure, which DFT may not use (16 atoms): 15 s on 4 vCPUs (Intel Xeon).", "r²SCAN single point, 2 runs (16 atoms): 15 s (49 k-points, spin-polarised) and 23 s (225 k-points, light settings) on 4 vCPUs (Intel Xeon).", "r²SCAN single point, 3 runs (16 atoms): from 9 s (225 k-points, spin-polarised, light settings) to 10 s (450 k-points) on 16 vCPUs (Intel Xeon), summing to 29 s.", "r²SCAN relaxation, 2 runs (16 atoms): 15 s (450 k-points, 4 steps) and 20 s (225 k-points, 6 steps) on 16 vCPUs (Intel Xeon).", "r²SCAN single point with band energies (16 atoms, 288 k-points, bands at 131 k-points): 24 s on 16 vCPUs (Intel Xeon).", "Together these used 27 vCPU-minutes."]}}